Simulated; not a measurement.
{"formula": "CuSbAsO6", "space_group": "C2/c", "property": "altermagnetism and spin splitting", "method": {"name": "r²SCAN+U (U = 3 eV on Cu)", "program": "dft", "known_error": "Its classing of a given order agreed with a second analysis for all 137 antiferromagnets in our tests, so it is as sure as the calculated order and structure."}, "notes": ["In the calculated order, spins are opposed in all of the Cu–Cu pairs at 4.49 Å and in none at 4.93 Å. The real crystal's pattern can be another.", "The values leave out spin–orbit coupling.", "The remaining notes are on the crystal's structure and ground state.", "In our tests on ten oxides and oxychlorides of divalent Cu, the gap in r²SCAN with a U missed measured ones by 0.4 eV on average, and was from 1.0 too narrow to 0.4 too wide.", "r²SCAN+U can choose the wrong magnetic order, or give one to a crystal that really has none.", "With a U, an order of the d orbitals can distort a crystal far more than it really does."], "structure": {"cell": {"a": 4.933, "b": 8.784, "c": 8.988, "beta": 90.25}, "sites": [["Cu", "4a", 0, 0, 0], ["Sb", "4e", 0, 0.3076, 0.25], ["As", "4e", 0, 0.6381, 0.25], ["O", "8f", 0.1469, 0.485, 0.3634], ["O", "8f", 0.1651, 0.2172, 0.8623], ["O", "8f", 0.1899, 0.1475, 0.3697]], "relaxed_in": "r²SCAN+U (U = 3 eV on Cu)", "starting_structure": "a calculated one from the Alexandria database"}, "values": {"is_altermagnet": false, "largest_spin_moment_within_a_sphere_μB": 0.76, "best_other_order_less_best_altermagnet_meV_per_magnetic_atom": -0.6}, "ground_state": {"method": "r²SCAN+U", "program": "dft", "energy_above_hull_meV_per_atom": 58, "magnetic_order": "antiferromagnetic"}, "notes_on_the_results": {"notes": ["It isn't an altermagnet, since a translation takes one spin's atoms to the other's, which makes the two spins' bands the same at every k-point. Of the orders that were searched, the best altermagnet lies 0.6 meV per Cu higher. That compares the best order of each sort on the structure and k-points of the search's rougher runs, and so leaves out what each gains by relaxing.", "The remaining notes are on the crystal's structure and ground state.", "The crystal's relaxation began in space group P-31c with 18 atoms in the primitive cell, and didn't keep that symmetry."]}}